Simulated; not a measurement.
{"formula": "KCr2TiO8", "space_group": "C2/m", "property": "relaxed structure and formation energy", "method": {"name": "r²SCAN+U (U = 1 eV on Cr and 1.4 eV on Ti)", "program": "dft", "known_error": "On oxides and halides with a U in our tests, it missed measured formation enthalpies by 0.03 eV per atom and volumes by 1% on average. Its competing phases and elements may have used any of our builds. Put on one zero, their energies agreed within 0.13 meV per atom in nine of ten, but about one magnetic run in fifty ended in another state."}, "notes": ["A learned potential took the relaxation's first steps, and DFT finished it. No distortion of lower symmetry was looked for, except any that an order of spins or orbitals brings, so the crystal may be unstable against one.", "The hull is built from a list of measured and predicted phases of these elements, in the same method. Most of those were relaxed by a learned potential and then loosely by DFT, which in a few left the potential's cell as it was.", "The energies of the metals with a U, and of O₂, F₂ and Cl₂, each have a shift that is fitted to measured formation enthalpies.", "The states at the Fermi level are averaged over about 0.1 eV.", "A label such as O1 counts that element's sites, in the structure's order.", "The formation energy is relative to bcc K, Cr's fitted energy, Ti's fitted energy and O₂'s fitted energy.", "Our list of phases has no other structure of this formula, so none was compared.", "r²SCAN+U can choose the wrong magnetic order, or give one to a crystal that really has none."], "caution": "Some of these results are doubtful; see the notes after them.", "structure": {"cell": {"a": 8.821, "b": 5.503, "c": 7.646, "beta": 94.23}, "sites": [["K", "2a", 0, 0, 0], ["Cr", "4i", 0.367, 0, 0.7143], ["Ti", "2c", 0, 0, 0.5], ["O", "4i", 0.2151, 0, 0.5714], ["O", "4i", 0.318, 0, 0.9112], ["O", "8j", 0.0315, 0.2472, 0.3214]], "relaxed_in": "r²SCAN+U (U = 1 eV on Cr and 1.4 eV on Ti)", "before_relaxation": {"source": "a calculated one from the Alexandria database", "space_group": "C2/m", "cell": {"a": 9.095, "b": 5.564, "c": 7.798, "beta": 93.27}, "sites": [["K", "2a", 0, 0, 0], ["Cr", "4i", 0.3603, 0, 0.7141], ["Ti", "2c", 0, 0, 0.5], ["O", "4i", 0.2059, 0, 0.5813], ["O", "4i", 0.3164, 0, 0.9134], ["O", "8j", 0.0408, 0.246, 0.3264]]}}, "values": {"formation_energy_eV_per_atom": -2.185, "energy_above_hull_meV_per_atom": 61, "band_gap_eV": 0.0, "states_at_fermi_level_per_eV_per_atom": 0.16, "unenhanced_sommerfeld_coefficient_mJ_per_K2_per_mol_of_atoms": 0.38, "density_g_per_cm3": 2.86, "volume_Å3_per_atom": 15.42, "magnetic_order": "ferromagnetic", "kind_of_order_is_decided_in_this_method": false, "net_moment_μB_per_formula_unit": 1.0, "dimensions_of_bonding": 3, "is_polar": false, "nearest_neighbours_Å": {"Cr–O": 1.6, "Ti–O": 1.94, "K–O": 2.8}, "neighbours": {"K": "10 O (4 at 2.80, 2 at 2.93 and 4 at 3.23 Å)", "Cr": "4 O (1 at 1.60, 1 at 1.66 and 2 at 1.69 Å) [CrO₄ tetrahedron]", "Ti": "6 O (2 at 1.94 and 4 at 1.96 Å) [TiO₆ octahedron]", "O1": "1 Cr at 1.66 Å and 1 Ti at 1.94 Å (Cr–O–Ti 155°)", "O2": "1 Cr at 1.60 Å and 3 K (1 at 2.93 and 2 at 3.23 Å)", "O3": "1 Cr at 1.69 Å, 1 Ti at 1.96 Å (Cr–O–Ti 142°) and 1 K at 2.80 Å"}, "shortest_distances_of_other_pairs_Å": {"Cr–Ti": 3.45, "K–Cr": 3.65, "K–Ti": 3.82}, "lowest_mixture_of_other_formulas": [{"formula": "KCr3O8", "space_group": "C2/m", "share_of_atoms": 0.5, "formation_energy_eV_per_atom": -1.953, "structure_is_from": "the Materials Project"}, {"formula": "TiO2", "space_group": "I4_1/amd", "share_of_atoms": 0.25, "formation_energy_eV_per_atom": -3.301, "structure_is_from": "the Materials Project"}, {"formula": "K2Cr2O7", "space_group": "C2/c", "share_of_atoms": 0.229, "formation_energy_eV_per_atom": -1.938, "structure_is_from": "the Materials Project"}, {"formula": "O2", "share_of_atoms": 0.021}], "energy_above_that_mixture_meV_per_atom": 61}, "notes_on_the_results": {"notes": ["Through its 4 O, Cr shares corners with 3 Ti. Through its 6 O, Ti shares corners with 6 Cr. That count leaves out K.", "The TiO₂ in the mixture lies 8 meV per atom below its usual form, which is in space group P4_2/mnm (COD 9001681).", "The magnetic order is undecided, since the lowest states are too close to rank with confidence.", "Occupations of the d shells' natural orbitals, out of 1 for each spin, with U = 1 eV on Cr and 1.4 eV on Ti: Cr, majority 0.59, 0.55, 0.44, 0.42 × 2 and minority 0.41, 0.40, 0.39, 0.36, 0.33; Ti, majority 0.32, 0.28, 0.25, 0.22, 0.16 and minority 0.26 × 2, 0.14, 0.13 × 2.", "The electrons with a U may settle in several states, and this is the lowest that a search found in this cell.", "Its Fermi level lies about 0.5 eV above a gap of about 1.7 eV, with 1 electron between them for every 12 atoms.", "The crystal comes out as a metal with its U, which suits insulators: a U favours moments, and an order of charges or orbitals that would open a gap can be missed."]}, "run_times": {"relaxation_and_ground_state": ["The learned potential PET-OMat, first guess at the structure, which DFT may not use (12 atoms): 7 s on 4 vCPUs (Intel Xeon).", "r²SCAN+U single point, 9 runs (12 atoms): from 6 s to 20 s (both of those: 30 k-points, spin-polarised, light settings) on 4 vCPUs, summing to 1.8 min.", "r²SCAN+U single point, 23 runs (spin-polarised): from 6 s (12 atoms, 144 k-points, light settings) to 68 s (24 atoms, 270 k-points) on 16 vCPUs, summing to 7.8 min.", "r²SCAN+U search for the lowest filling of the orbitals, 2 runs (12 atoms, 18 k-points, spin-polarised, light settings): 13 to 48 s each on 4 vCPUs.", "r²SCAN+U relaxation (12 atoms, 196 k-points, spin-polarised, 8 steps): 34 s on 16 vCPUs (Intel Xeon).", "r²SCAN+U single point, 2 runs (12 atoms, 144 k-points, spin-polarised, light settings): 24 to 77 s each on 16 vCPUs.", "r²SCAN+U single point with band energies, 2 runs (12 atoms, 540 k-points, spin-polarised): 22 s (bands at 356 k-points) and 24 s (bands at 22 k-points) on 16 vCPUs.", "Together these used 3.1 vCPU-hours."]}}